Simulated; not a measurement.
{"film": "amorphous In–Ga oxide (In:Ga = 1:1)", "defect": "one added H", "method": "Plane-wave PAW DFT in VASP 6.6.1, with the potentials In_d, Ga_d_GW, Zn, O and H, at 450 eV, in a periodic amorphous cell of about 72 metal atoms, made self-consistent at the one k-point (¼, ¼, ¼). Each run begins with a rough one in PBEsol, which in a charged cell gives a BRMIX warning, as it starts from neutral atoms. Every run is a single point at a structure that r²SCAN relaxed in our DFT code, in a cell that a learned potential had quenched. A defect's structure is a minimum from a search about one site. It needn't be the lowest there, nor its charge the stable one. The cell has one defect for about 100 O, and a uniform background cancels any charge. Its O are matched to the perfect film's by the least movement, which also names any vacant site, and a distance from the defect is from the nearest of that site and its H. r²SCAN and LAK are meta-GGAs, and HSE06 is a screened hybrid. A quadrupole coupling, as NMR sees it, is C_Q = eQV_zz/h, where V_zz is the largest principal value in size of the electric field gradient at the nucleus, with the atoms at rest and no spin. η is that tensor's asymmetry, from 0 to 1, and near 1 the sign of C_Q means little. Q is 2.85783 for ²H, −25.58 for ¹⁷O, 772 for ¹¹⁵In, 107 for ⁷¹Ga and 122 for ⁶⁷Zn, in mb (Pyykkö, Mol. Phys. 116, 1328, 2018), the last good to 8%. The cores are frozen, so their polarisation is left out. The atoms described are any H, any hydroxyl's O, the nearest metal to any H on metal and, where electrons are trapped, the nearby metal or pair of metals whose spheres gain most s electrons in r²SCAN. Beside an H, those must also match the metals that hold the electrons in our DFT code. If that leaves no O or no metal, the most changed one is added, which is that within 4 Å whose 1s level the defect moves most, up or down. In, Ga and Zn count as bonded to O within 2.65, 2.35 and 2.5 Å, and to H within 2.45, 2.2 and 2.25, and H to O within 1.3.", "film's_making": "The film is modelled by 8 cubic, periodic and stoichiometric cells of 180 atoms, with no surface and no hydrogen of their own. A learned potential cooled each from a melt, at 10 K/ps from 1,900 to 700 K, at no pressure. r²SCAN relaxed the cells to zero pressure, though a cube keeps a shear stress of about 1 GPa, and aged them: it put a vacancy (neutral, and +2) or a proton at each O, or a hydride beside each metal atom, relaxed, undid that and relaxed again, and kept any form that was over 0.04 eV lower with no O–O or metal–metal bond. A wider search can still find lower ones. A sputtered or ALD film isn't made so, and its structure may differ.", "known_errors": "Against PySCF's r²SCAN with all electrons in 11 small molecules, the gradients at In, Ga and Zn were on average 10 to 12% too small with the usual potentials, and 2 to 4% with semicore ones, which free the next s and p shells. With either they were about 4% too small at O, and 3% too large at H. In four cells of amorphous InGaZnO₄, semicore potentials raised In's by 10%, Ga's by 9% and Zn's by 4%. No value here is corrected for that. In five defects' cells with the usual potentials, a cutoff of 600 eV or four k-points moved an element's in r²SCAN by under 1% on average. No larger cell was tried, and no second code has repeated a film.", "lab_check": "Against seven measured couplings of Zn, Ga and O in crystalline oxides and hydroxides, r²SCAN's median miss was 20%, which misses our bar of 15%, LAK's 20% and HSE06's 18%. r²SCAN's were 20 to 26% too small at three Ga, 43% at the one Zn, and up to 17% too large at three O. With semicore potentials, which we tried afterwards, its median miss was 18%. We found none at In or H, or in a film.", "series": "Quadrupole couplings: added H atoms in amorphous In–Ga oxide (In:Ga = 1:1)", "cell": {"name": "cell 1, site 124", "atoms_with_no_defect": "In36 Ga36 O108", "side_Å": 13.14, "film's_density_g/cm³": 6.02}, "charge": "−1", "hydrogen_is": "H on metal", "atoms_within_4_Å_of_the_defect_or_described_below,_by_their_numbers_in_this_cell,_xyz_in_Å": "H 180: 0.00 0.00 0.00; Ga 36: 1.47 -0.48 0.01; In 9: -1.66 -0.46 -0.84; O 176: -1.54 1.55 -0.55; O 148: 0.39 1.06 2.16; O 124: 1.38 -1.95 1.16; O 154: -0.85 -2.40 -0.87; O 81: 1.93 -1.01 -1.69; O 179: 2.66 0.92 0.18; In 14: -1.30 2.39 1.40; O 178: 1.20 2.24 -1.82; Ga 43: -0.44 2.83 -1.32; Ga 51: -0.02 -3.15 0.60; O 130: -1.83 -0.72 -2.86; O 165: -1.52 -2.49 1.91; O 77: -2.69 0.94 2.09; Ga 70: 0.76 -0.20 3.50; O 116: -3.47 -1.00 0.10; In 10: 2.29 2.09 1.99; O 126: -0.48 3.87 0.17", "about_this_form": ["This form came from a search for H on metal, which usually isn't the lowest at this charge: in r²SCAN a hydroxyl beside a metal–metal bond is often lower."], "nuclei": [{"nucleus": "²H of atom 180", "is": "an H on metal", "neighbours_(and_how_many_O_each_metal_has)": "Ga at 1.55 Å (3 O), In at 1.92 Å (4 O); nearest O at 2.26 and 2.44 Å", "C_Q_MHz": {"r²SCAN": 0.105, "LAK": 0.109, "HSE06": 0.106}, "η": {"r²SCAN": 0.13, "LAK": 0.14, "HSE06": 0.13}}, {"nucleus": "¹⁷O of atom 176", "is": "the most changed O within 4 Å", "neighbours_(and_how_many_O_each_metal_has)": "Ga at 1.85 Å (4 O), In at 2.04 Å (4 O), In at 2.14 Å (6 O); H at 2.26 Å", "from_the_defect_Å": 2.26, "in_the_perfect_film": "Ga at 1.92 Å (4 O), Ga at 2.05 Å (5 O), In at 2.07 Å (5 O), In at 2.32 Å (6 O)", "moved_from_there_Å": 1.22, "in_the_perfect_film_in_r²SCAN": {"C_Q_MHz": 3.52, "η": 0.27}, "C_Q_MHz": {"r²SCAN": 3.43, "LAK": 3.3, "HSE06": 3.55}, "η": {"r²SCAN": 0.85, "LAK": 0.8, "HSE06": 0.87}}, {"nucleus": "⁷¹Ga of atom 36", "is": "the nearest metal to an H on metal", "neighbours": "O at 1.84, 1.84 and 1.87 Å; H at 1.55 Å; nearest metal Ga at 3.11 Å", "from_the_defect_Å": 1.55, "in_the_perfect_film": "O at 1.88, 1.92, 1.92, 2.05 and 2.13 Å; nearest metal In at 3.19 Å", "moved_from_there_Å": 0.5, "in_the_perfect_film_in_r²SCAN": {"C_Q_MHz": 12.6, "η": 0.31}, "C_Q_MHz": {"r²SCAN": -12.6, "LAK": -12.5, "HSE06": -12.8}, "η": {"r²SCAN": 0.88, "LAK": 0.88, "HSE06": 0.88}}], "other_atoms_within_4_Å": {"columns": "the atom (and its neighbours), its distance from the defect in Å, C_Q in MHz in the perfect film in r²SCAN, the same here in r²SCAN, LAK and HSE06, and η here in r²SCAN", "rows": ["In 9 (4 O and 1 H, was 5 O) 1.92 178 -201 -200 -214 0.17", "O 148 (In2Ga, was In2Ga2) 2.44 -2.71 5.35 5.13 5.52 0.74", "O 124 (InGa2) 2.66 5.86 6.10 5.79 6.29 0.35", "O 154 (In2Ga) 2.69 5.64 5.41 5.03 5.62 0.54", "O 81 (InGa2) 2.76 5.56 4.80 4.44 5.04 0.43", "O 179 (InGa3) 2.81 -2.55 -2.69 -2.60 -2.77 0.79", "In 14 (6 O) 3.06 201 293 290 306 0.48", "O 178 (InGa2) 3.12 -4.28 4.49 -4.25 4.66 0.98", "Ga 43 (4 O) 3.15 -24.4 -15.8 -15.8 -16.6 0.92", "Ga 51 (5 O, was 4 O) 3.21 -10.0 15.0 15.3 15.5 0.94", "O 130 (In2Ga) 3.47 -5.15 -4.79 -4.40 -5.05 0.78", "O 165 (InGa2, was In2Ga) 3.49 4.77 5.18 4.85 5.39 0.15", "O 77 (In4) 3.53 2.48 2.61 2.41 2.83 0.98", "Ga 70 (4 O) 3.58 35.3 33.7 33.6 34.9 0.44", "O 116 (In3Ga) 3.62 4.01 3.51 3.32 3.66 0.68", "In 10 (6 O) 3.69 -282 -201 -200 -211 0.91", "O 126 (In2Ga) 3.91 6.08 5.52 5.23 5.68 0.08"]}, "run_times": ["r²SCAN ground state, with core levels and field gradients, in VASP, 2 runs (180 to 181 atoms): 620 to 832 s each on 16 vCPUs (AMD EPYC, Intel Xeon).", "LAK ground state, with core levels and field gradients, in VASP (181 atoms): 1,191 s on 16 vCPUs (AMD EPYC).", "HSE06 ground state, with core levels and field gradients, in VASP (181 atoms): 3,410 s on 16 vCPUs (AMD EPYC)."]}